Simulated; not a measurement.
{"material": "amorphous SiO₂/largely crystalline HfO₂ with an oxide layer of 75% Ge and 25% Y", "family": "dipole layers between amorphous silica and largely crystalline hafnia", "design": {"dopant": "Ge", "codopant": "Y", "share": 25}, "added_cations_1e14_per_cm2": {"Ge": 5.44, "Y": 1.81}, "method": "Learned potentials made this structure. NEP89 quenched the two films, and PET-MAD relaxed them, and then, with every mass set to 25 u, melted the middle of the stack at 5000 K, held it at 3200 K for 4.5 ps, cooled it to 1400 K in 9 ps and then to 100 K, and relaxed it. r²SCAN at 500 eV (PAW, Γ point, dipole correction) then relaxed it for up to 12 steps, towards 0.12 eV/Å. Atoms tagged 0 stayed where the potentials put them, and those tagged 2 moved as one body. The undoped stacks' and crystalline oxides' values were calculated beforehand in the DFT code, with the same PAW files. A threshold shift is the vacuum step of a blank, which is the same stack with a layer of HfO₂, less this stack's.", "check_against_measurements": "This method missed its check: for six elements, differences between mean shifts were 0.32 V off, where 0.25 was allowed and predicting no change gives 0.44. That supports a large change's direction, and not its size. The other quantities are unchecked. No measured shift was compared for Ge. Measured with Y alone, in other stacks: −0.14 V for 0.1 nm of its oxide, and −0.22 V for 0.7 nm (Zheng et al., IEEE Transactions on Electron Devices, 2022).", "limits": "There is no silicon channel, gate metal or fixed charge, and the layer was put at the interface by hand. The potentials have no explicit long-range electrostatics. PET-MAD's energies favour large dipoles more than r²SCAN's do, so it probably exaggerates differences between layers. The slab's free faces can set its gap. The melt's height is fixed by an assumed volume for each oxide, which the added thickness mostly repeats.", "note": "This is one small glass. Its step scatters from glass to glass by 0.6 to 1.2 V, depending on the layer, so only the mean of many is a prediction. A state's shares are as the DFT code divides it among the atoms, and another division would give other shares.", "zero_of_the_shifts": "The blank only adds HfO₂ to HfO₂, which should shift nothing, yet its vacuum step lies 0.26 ± 0.05 V from that of the stack with no layer, for an unknown cause. So the zero of these shifts is unsure by about that much, and those from the blank were mostly more negative than the measured ones. This layer's mean shift is negative from the blank and positive from the stack with no layer, so the calculation doesn't show which way it moves a threshold.", "threshold_shift_of_all_cells_V": {"mean": -0.084, "standard_error": 0.071, "cells": 126, "mean_from_the_stack_with_no_layer": 0.177}, "r2SCAN": {"vacuum_step_hafnia_less_silica_eV": -0.405, "slab_gap_eV": 3.381, "highest_filled_state_shares": {"O": 0.95, "Si": 0.0, "Hf": 0.05, "Y": 0.0, "Ge": 0.0}, "lowest_empty_state_shares": {"O": 0.61, "Si": 0.05, "Hf": 0.08, "Y": 0.02, "Ge": 0.24}, "threshold_shift_V": -1.275, "largest_force_left_eV_per_angstrom": 0.052, "dopants": {"Ge": {"effective_coordination_number": 4.28, "oxygen_bond_angstrom": 1.784, "share_of_its_oxygens_on_Si": 0.36, "share_of_its_oxygens_on_Hf": 0.45}, "Y": {"effective_coordination_number": 4.93, "oxygen_bond_angstrom": 2.206, "share_of_its_oxygens_on_Si": 0.33, "share_of_its_oxygens_on_Hf": 0.56}}, "Si_O_Si_bridges": 43, "oxygens_on_one_Si": 10, "O_O_bonds": 0}, "structure_from_the_learned_potentials": {"cell_angstrom": [10.5, 10.5, 29.0], "elements": "O O Si O O Si O Si Si O O O Si O O O O O O O O O O Si O O O O O Si Si O Si Si O O O O Si O O O O Si Si O Si Si Si O O Si Si O Si O O O Si O O O Si O Si O O Si O O O Si O O Hf O O O Hf O Hf O O O O O O Hf O O Hf O O O O O Hf O Hf O Hf O Hf O Hf Hf O Hf Hf Hf O Hf O O Hf O O Hf O Hf O Hf O O O O O O O O Hf Hf O Hf O O O O Hf O Hf O O O O O Y O O O O Ge O O Ge O Y O O O O Ge O Ge Ge O Ge", "tags": "10111001000001111011110001100110010111100010001010000010110100100001101012122121121112211211112112221122221222212121212211221221111211122221121211111111111111111111111", "positions_angstrom": [[6.26, 7.03, 10.814], [4.267, 9.809, 8.644], [4.526, 1.591, 10.777], [2.011, 5.1, 14.237], [4.301, 3.162, 10.896], [1.011, 0.326, 6.597], [6.202, 9.382, 6.724], [8.26, 9.674, 12.644], [4.406, 6.244, 7.066], [1.91, 1.123, 5.496], [3.037, 5.492, 7.457], [6.726, 3.792, 5.036], [10.164, 8.204, 6.484], [1.221, 6.852, 9.827], [9.275, 0.433, 12.515], [2.462, 2.25, 14.26], [8.092, 2.586, 11.56], [7.624, 4.59, 7.454], [1.895, 9.446, 10.144], [6.905, 10.22, 13.383], [4.238, 0.833, 12.189], [3.263, 1.173, 9.839], [8.337, 10.475, 7.715], [10.288, 6.881, 9.026], [7.386, 8.302, 8.763], [2.238, 4.033, 9.29], [7.861, 9.063, 11.214], [5.408, 3.419, 7.318], [9.9, 5.67, 8.02], [1.924, 7.975, 10.791], [6.785, 0.917, 14.497], [10.489, 1.35, 7.303], [3.357, 1.663, 6.022], [3.034, 4.155, 10.716], [8.288, 2.269, 6.383], [1.97, 3.861, 11.872], [3.917, 5.53, 10.934], [0.467, 3.424, 15.264], [7.636, 7.785, 10.252], [9.252, 4.658, 5.532], [2.946, 2.609, 7.304], [0.332, 9.541, 5.871], [7.101, 0.222, 15.959], [2.288, 4.052, 7.632], [7.985, 3.82, 6.064], [8.599, 2.178, 9.018], [7.385, 2.438, 10.13], [4.647, 9.438, 7.103], [2.806, 10.306, 9.141], [0.233, 6.815, 5.85], [1.908, 10.267, 7.822], [6.268, 4.406, 8.308], [8.918, 1.454, 7.621], [4.84, 5.424, 5.7], [5.572, 6.799, 14.594], [10.433, 8.205, 8.099], [5.262, 1.479, 14.596], [6.675, 3.859, 9.746], [7.622, 9.087, 7.378], [9.044, 6.951, 10.126], [4.16, 0.255, 6.25], [5.475, 5.844, 8.274], [8.966, 2.022, 12.811], [4.175, 7.852, 6.856], [10.364, 5.351, 6.488], [8.543, 8.26, 6.325], [1.026, 4.237, 6.631], [4.757, 6.812, 11.395], [3.594, 7.942, 11.129], [4.233, 2.712, 5.106], [6.09, 1.396, 10.25], [5.255, 3.833, 5.722], [10.316, 2.871, 12.931], [6.74, 0.764, 23.903], [4.425, 4.374, 18.616], [6.743, 4.264, 23.913], [1.488, 0.762, 23.904], [0.702, 8.73, 18.195], [2.784, 9.504, 23.535], [0.371, 7.696, 20.322], [7.195, 6.1, 19.888], [9.51, 2.512, 22.144], [5.635, 0.598, 20.153], [2.994, 10.042, 14.366], [0.472, 2.723, 18.259], [9.181, 7.764, 23.956], [6.788, 6.01, 21.952], [1.833, 5.912, 19.906], [3.067, 4.416, 19.974], [6.785, 9.514, 21.946], [9.572, 4.244, 18.54], [3.115, 3.812, 17.011], [5.588, 8.274, 15.357], [2.988, 7.717, 20.161], [6.789, 2.52, 21.95], [8.428, 2.457, 18.346], [1.616, 2.39, 16.683], [1.536, 6.008, 21.952], [2.787, 2.508, 23.537], [6.74, 7.765, 23.905], [7.166, 9.611, 19.901], [0.286, 0.358, 20.123], [8.036, 9.51, 23.53], [4.256, 9.506, 22.144], [0.122, 0.762, 22.43], [8.037, 2.51, 23.534], [2.226, 7.595, 15.606], [8.037, 6.011, 23.537], [2.785, 6.006, 23.539], [0.122, 7.761, 22.431], [3.93, 7.758, 23.962], [4.279, 0.695, 18.524], [3.935, 4.256, 23.964], [2.903, 0.663, 19.8], [5.371, 7.758, 22.434], [3.394, 9.278, 18.118], [4.259, 6.008, 22.151], [6.952, 2.518, 19.801], [1.488, 7.758, 23.907], [0.125, 4.261, 22.434], [0.276, 4.718, 20.138], [1.814, 9.454, 19.871], [9.181, 0.758, 23.955], [9.508, 9.512, 22.138], [8.749, 9.494, 18.431], [3.929, 0.753, 23.957], [1.539, 2.518, 21.95], [0.396, 0.664, 16.775], [8.988, 6.373, 18.559], [3.102, 1.041, 16.883], [4.448, 7.672, 18.757], [5.376, 4.26, 22.438], [5.686, 4.262, 20.298], [9.737, 0.908, 18.544], [8.147, 0.821, 20.11], [4.261, 2.511, 22.15], [1.535, 9.509, 21.948], [9.184, 4.259, 23.958], [5.37, 0.758, 22.432], [5.703, 7.832, 20.307], [2.649, 5.651, 16.084], [1.492, 4.261, 23.912], [6.027, 9.208, 18.017], [9.509, 6.011, 22.148], [8.217, 7.891, 20.259], [9.892, 6.191, 14.615], [1.908, 9.595, 16.485], [8.218, 8.048, 16.207], [1.246, 7.931, 12.226], [3.191, 6.203, 18.09], [5.763, 6.04, 18.404], [6.8, 9.063, 16.414], [0.764, 5.378, 17.076], [4.593, 5.87, 15.427], [10.111, 4.916, 15.797], [4.844, 6.988, 13.078], [2.784, 8.0, 13.597], [7.93, 2.016, 14.111], [5.338, 2.511, 18.404], [8.93, 8.501, 13.532], [8.726, 4.475, 16.664], [9.647, 7.982, 18.996], [7.084, 6.339, 14.261], [1.387, 3.563, 13.521], [3.718, 1.052, 13.851], [8.104, 4.3, 19.941], [8.529, 7.255, 14.659]]}, "structure_after_r2SCAN": {"cell_angstrom": [10.5, 10.5, 29.0], "elements": "O O Si O O Si O Si Si O O O Si O O O O O O O O O O Si O O O O O Si Si O Si Si O O O O Si O O O O Si Si O Si Si Si O O Si Si O Si O O O Si O O O Si O Si O O Si O O O Si O O Hf O O O Hf O Hf O O O O O O Hf O O Hf O O O O O Hf O Hf O Hf O Hf O Hf Hf O Hf Hf Hf O Hf O O Hf O O Hf O Hf O Hf O O O O O O O O Hf Hf O Hf O O O O Hf O Hf O O O O O Y O O O O Ge O O Ge O Y O O O O Ge O Ge Ge O Ge", "tags": "10111001000001111011110001100110010111100010001010000010110100100001101012122121121112211211112112221122221222212121212211221221111211122221121211111111111111111111111", "positions_angstrom": [[6.304, 6.993, 10.771], [4.267, 9.809, 8.644], [4.557, 1.538, 10.755], [2.155, 5.004, 14.238], [4.308, 3.095, 10.967], [1.011, 0.326, 6.597], [6.202, 9.382, 6.724], [8.379, 9.621, 12.606], [4.406, 6.244, 7.066], [1.91, 1.123, 5.496], [3.037, 5.492, 7.457], [6.726, 3.792, 5.036], [10.164, 8.204, 6.484], [1.228, 6.84, 9.809], [9.371, 0.391, 12.441], [2.595, 2.154, 14.174], [8.113, 2.543, 11.555], [7.624, 4.59, 7.454], [1.922, 9.423, 10.146], [7.034, 10.141, 13.369], [4.331, 0.696, 12.121], [3.265, 1.172, 9.828], [8.337, 10.475, 7.715], [10.288, 6.881, 9.026], [7.386, 8.302, 8.763], [2.281, 4.008, 9.286], [7.91, 9.039, 11.186], [5.408, 3.419, 7.318], [9.9, 5.67, 8.02], [1.948, 7.947, 10.779], [6.906, 0.854, 14.461], [10.489, 1.35, 7.303], [3.357, 1.663, 6.022], [3.077, 4.116, 10.713], [8.288, 2.269, 6.383], [1.99, 3.9, 11.856], [4.004, 5.465, 10.883], [0.609, 3.303, 15.209], [7.66, 7.768, 10.238], [9.252, 4.658, 5.532], [2.946, 2.609, 7.304], [0.332, 9.541, 5.871], [7.197, 0.156, 15.921], [2.288, 4.052, 7.632], [7.985, 3.82, 6.064], [8.599, 2.178, 9.018], [7.395, 2.431, 10.13], [4.647, 9.438, 7.103], [2.806, 10.301, 9.142], [0.233, 6.815, 5.85], [1.908, 10.267, 7.822], [6.268, 4.406, 8.308], [8.918, 1.454, 7.621], [4.84, 5.424, 5.7], [5.729, 6.73, 14.503], [10.433, 8.205, 8.099], [5.391, 1.434, 14.499], [6.676, 3.854, 9.746], [7.622, 9.087, 7.378], [9.052, 6.922, 10.114], [4.16, 0.255, 6.25], [5.475, 5.844, 8.274], [9.054, 1.974, 12.765], [4.175, 7.852, 6.856], [10.364, 5.351, 6.488], [8.543, 8.26, 6.325], [1.026, 4.237, 6.631], [4.809, 6.762, 11.35], [3.619, 7.864, 11.082], [4.233, 2.712, 5.106], [6.108, 1.383, 10.192], [5.255, 3.833, 5.722], [10.4, 2.826, 12.868], [7.079, 0.678, 23.852], [4.732, 4.289, 18.547], [7.082, 4.177, 23.862], [1.828, 0.675, 23.853], [1.017, 8.612, 18.152], [3.123, 9.418, 23.484], [0.687, 7.615, 20.278], [7.501, 6.014, 19.837], [9.849, 2.425, 22.093], [5.955, 0.508, 20.079], [3.162, 9.941, 14.321], [0.754, 2.635, 18.2], [9.52, 7.677, 23.905], [7.127, 5.924, 21.9], [2.159, 5.832, 19.869], [3.393, 4.342, 19.915], [7.124, 9.427, 21.895], [9.862, 4.168, 18.486], [3.349, 3.733, 16.956], [5.759, 8.192, 15.285], [3.311, 7.636, 20.125], [7.128, 2.434, 21.898], [8.712, 2.372, 18.294], [1.868, 2.301, 16.615], [1.876, 5.921, 21.9], [3.126, 2.421, 23.486], [7.08, 7.678, 23.854], [7.49, 9.518, 19.851], [0.605, 0.261, 20.059], [8.375, 9.424, 23.479], [4.596, 9.42, 22.093], [0.462, 0.675, 22.379], [8.376, 2.423, 23.483], [2.434, 7.51, 15.581], [8.376, 5.924, 23.486], [3.124, 5.919, 23.488], [0.461, 7.674, 22.38], [4.269, 7.671, 23.91], [4.573, 0.617, 18.478], [4.274, 4.17, 23.912], [3.221, 0.58, 19.768], [5.71, 7.672, 22.383], [3.698, 9.202, 18.085], [4.598, 5.922, 22.1], [7.252, 2.434, 19.746], [1.827, 7.671, 23.856], [0.465, 4.175, 22.383], [0.598, 4.651, 20.05], [2.131, 9.371, 19.829], [9.52, 0.672, 23.904], [9.847, 9.425, 22.087], [9.061, 9.404, 18.373], [4.268, 0.666, 23.906], [1.878, 2.431, 21.899], [0.667, 0.569, 16.73], [9.283, 6.293, 18.498], [3.365, 0.97, 16.836], [4.748, 7.583, 18.722], [5.715, 4.174, 22.387], [6.008, 4.186, 20.228], [10.032, 0.829, 18.508], [8.464, 0.734, 20.059], [4.6, 2.424, 22.099], [1.874, 9.422, 21.896], [9.524, 4.172, 23.906], [5.71, 0.672, 22.38], [6.028, 7.739, 20.25], [2.867, 5.57, 16.059], [1.831, 4.174, 23.861], [6.314, 9.078, 17.965], [9.848, 5.924, 22.096], [8.542, 7.805, 20.22], [10.034, 6.072, 14.512], [2.185, 9.514, 16.47], [8.401, 7.965, 16.097], [1.3, 7.903, 12.222], [3.463, 6.131, 18.03], [6.052, 5.952, 18.344], [6.986, 8.969, 16.331], [0.976, 5.273, 16.989], [4.792, 5.768, 15.34], [10.298, 4.828, 15.728], [4.934, 6.943, 13.019], [2.876, 7.901, 13.562], [8.055, 1.945, 14.086], [5.622, 2.431, 18.351], [9.09, 8.437, 13.445], [8.931, 4.4, 16.628], [9.957, 7.895, 18.953], [7.232, 6.291, 14.108], [1.485, 3.487, 13.504], [3.851, 0.955, 13.792], [8.421, 4.216, 19.903], [8.691, 7.162, 14.551]]}, "run_times": ["melt and quench of 2 cells with the learned potential PET-MAD, 64 runs (167 atoms): 2,322 to 6,673 s each on 4 vCPUs (AMD EPYC, Intel Xeon).", "r²SCAN relaxation, 127 runs (167 atoms): 107 to 737 s each on 16 vCPUs (AMD EPYC, Intel Xeon).", "HSE06 single point, 4 runs (167 atoms): 471 to 529 s each on 16 vCPUs (AMD EPYC)."]}